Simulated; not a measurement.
{"title": "A matched pair for the selective deposition of Ru: Ru(EtCp)₂, with SiMe₂(tBu)(NMe₂) as the inhibitor, on Ru(0001) and on SiOCH", "precursor": "Ru(EtCp)₂ [bis(ethylcyclopentadienyl)ruthenium]", "inhibitor": "SiMe₂(tBu)(NMe₂) [(tert-butyl)(dimethylamino)dimethylsilane]", "series": ["Selective deposition: Ru(EtCp)₂ [bis(ethylcyclopentadienyl)ruthenium], after each inhibitor, on two surfaces. The first is bare Ru(0001), and the second is methylated amorphous SiO₂ (a model of SiOCH), with 2.8 Si–CH₃ and 1.4 OH per nm²"], "method": "Plane-wave PAW DFT, on periodic slabs. Learned potentials quenched any glass and proposed the poses and paths, and r²SCAN+rVV10 refined the lowest, so it gives the structures, bond lengths and charges. The other functionals' energies are single points on those structures, with hybrids only where the slab has a gap. A lower pose or path may exist, and only a few sorts of first reaction were searched. On a layer those were up to three sorts at what is left of the surface, and one attack on the inhibitor.", "known_errors": "Such calculations failed our test of whether they predict a measured selectivity. A kinetic rule, which we fixed beforehand, turned their energies into a call of growth on one surface, on the other, or with no selectivity. It was right for 22 of 50 published cases (44%), where always saying “no selectivity” is right for 25. Of the 25 selective cases it got 6 and had 3 backwards, and it called 9 of the other 25 selective. Where all the functionals agreed it was right for 19 of 38. On 24 further cases it got 11, as does that same guess. This tests the slabs, the energies and that rule together, and says nothing of any one energy's accuracy. The simpler comparisons of rates that are given here weren't tested themselves, and neither they nor the methods' agreement should be read as a forecast of whether or where a film grows. Each surface is one small, ideal patch, which is taken to stay as it is. A rate is that of the most reactive site that was found, however scarce, so a face with few such sites can seem as reactive as one with many. Steps, grain boundaries, dirt, later reactions, the precursor's decomposition in the gas and the growth of nuclei are left out, so a ratio of first steps' rates isn't a film's selectivity. This method's transition states missed our check against measurements: r²SCAN+rVV10 put 18 of 19, mostly of small molecules on silicon and metals, lower against the gas than experiments do, and was off by 0.38 eV on average (76% of their mean size, or 3.7 decades in a rate at 250 °C), and rev-vdW-DF2 by 0.30 eV (59%). A second check judged r²SCAN+rVV10's mean errors by pass marks that we fixed beforehand. Its measurements are mostly of small molecules, and its desorptions mostly of weakly bound ones, near 200 K. The 55 free-energy barriers to desorption from metals were 22% off, mostly too high, which passes, but is no better than guessing one value for all (rev-vdW-DF2 was 30% off, mostly too low, and misses). Without Au and Ag r²SCAN+rVV10's error is 32%, which would miss. The 31 on bare oxides and graphite were 18% off, which passes (rev-vdW-DF2 was 29% off, and misses). The 20 prefactors of desorption were 1.5 decades off, mostly too high, which only just passes, but is no better than guessing one value for all. The 16 free-energy barriers to a first reaction on metals were 26% off, mostly too low, which misses (rev-vdW-DF2 was 26% off, mostly too low, and misses). The 14 free-energy barriers to a layer's decomposition on metals were 51% off, mostly too high, which misses, and is no better than guessing one value for all (rev-vdW-DF2 was 50% off, and misses). The worst was four times too high, in a perfect layer that left its fragments no free site, and 3 more layers gave no value. The 10 chances that a precursor reacts at a collision were 4.2 decades off, too high in 8, which misses, and is no better than guessing one value for all (rev-vdW-DF2 was 4.0 decades off, too high in 8, and misses). About half of those references are our estimates from the dose that saturates a face, whereas the calculation is for its best site. The 12 chances that H₂ or CH₄ reacts at a collision with a metal were 1.6 decades off, too high in 12, which passes (rev-vdW-DF2 was 1.0 decades off, too high in 10, and passes). The 43 full layers' densities were 27% off, which misses. On metals the outcome was right for 42 of 43 molecules that react on heating, and 18 of 27 that leave whole, which misses. Another 5 of its slowest cases hadn't ended. No rate was checked for a precursor of Mo, Ru or Hf, on a native oxide, or for any precursor on a layer. The SiOCH slab may not be in its lowest form. ", "definitions": "Energies are electronic ones, in eV, with no zero-point term. A binding energy, a top and a reaction energy count from the surface and the molecule apart, and are negative where they lie lower. A reaction's top is its highest saddle, or what stands in for one, and its products may lie higher still. Its barrier is that top above the whole molecule's bound state, as it's given. No barrier was searched between that state and the gas or a path's start, so the desorption barrier is taken as the binding's size. A reaction's values are those of the site where its path was followed, and its product may lie lower at another. A table of the fastest reaction's rates takes each method's own fastest at each temperature. But on a layer each reaction's way in from the gas was followed too, and gives the top where it's the harder step. A layer's loss counts from the intact layer, with any co-reactant apart. It's that of one of the better-held molecules, so a weaker one may go sooner, and the last ones later. A method that has no value for it is given r²SCAN+rVV10's in the fates. Those and the uptakes are a freshly dosed layer's, before any co-reactant. A star marks what is bound to the surface, and ·H a molecule or ligand that has taken up a hydrogen.", "rates": {"about": "Rates are by transition-state theory, from each named method's energies on r²SCAN+rVV10's structures, with a value for each temperature. The spread is the range of the methods' logarithms. rev-vdW-DF2 and optB88-vdW are close kin, so their agreement shows little. Gases are ideal, with their translation, rigid rotation, symmetry number and spin. Calculated vibrations are r²SCAN+rVV10's harmonic ones, of the whole molecule and of the surface's light atoms that it engages. A small imaginary one counts as real, and any under 50 cm⁻¹ is raised to that. Estimated vibrations come from a rule of ours, which turns a gas's rigid motions into soft vibrations and is fitted to calculated ones, so their prefactors are only typical ones. On 919 calculated states, most of them outside that fit, it misses the free energy's thermal part by 12% on average (about 13-fold in a rate at 280 °C), and by far more with bulky ligands, so it's shifted to match a like calculated state where there is one. For a bulky precursor that is bonded or reacting on an insulator's layer, that shift instead comes from fits of ours to how tightly its structure is held, made on about 4,000 calculated states. With each face left out in turn, they miss those states' thermal part by 5% on average (about threefold in a rate at 250 °C). They're less sure in the most crowded states, and at a top that is no saddle. On a conductor's layer the same fits are used, and are less sure, since they were made on insulators. They're corrected there by half of their mean miss on the clean face, for that precursor or else for others. Every site is taken to cover 0.2 nm², to match the calculated one, to ignore its neighbours and to trap each molecule that strikes it while it's empty. Desorption follows from that by detailed balance. “At once” marks a constant over kT/h, about 10¹³ s⁻¹, where this theory fails and no spread is given. A reaction's rate is how fast an unreacted site is converted for good, if that were its only reaction. A product can fall back until its by-product leaves, or until a further step uses it up, which is assumed to take a second. Only the time that a site spends unreacted is counted, so a rate can exceed that step's. A layer's group that leaves as a molecule counts as lost only once it's in the gas. An H atom that splits off an arriving molecule on a metal is assumed not to return. The rate includes the wait for a molecule, so it can't exceed the collisions, and methods that all reach that limit may still differ on the barrier. Tunnelling, other conformers and a weakly bound molecule's free gliding are left out, so the spread isn't the whole error. These are single steps on an ideal face, and not rates of growth.", "celsius": [150, 250, 350], "pressures_Pa": {"precursor": 10, "inhibitor": 100}}, "surfaces": {"Ru(0001)": {"is": "bare Ru(0001)", "work_function_eV": {"r²SCAN+rVV10": 5.15}}, "SiOCH": {"is": "methylated amorphous SiO₂ (a model of SiOCH), with 2.8 Si–CH₃ and 1.4 OH per nm²", "note": "This is one patch of 1.5 nm² of one glass, whose sites differ from each other and from other patches'. It has strained small rings, and hollows about 5 Å deep. Its methyls are all on top, where a real low-k film also has them inside, and often pores.", "slab's_band_edges_from_the_vacuum_eV": {"r²SCAN+rVV10": {"highest_filled": -7.73, "lowest_empty": -1.43}, "HSE06-D3(BJ)": {"highest_filled": -8.57, "lowest_empty": -1.24}}}}, "precursor_on_the_clean_surfaces": {"Ru(0001)": {"cell": "1.01 nm², 64 atoms before the gas, 3×3 k-points and 510 eV", "doubts": ["Some of these results are doubtful; see the notes after them."], "whole_molecule": {"held_by": "3 bonds between its Ru and the face's Ru and 5 bonds between its C and the face's Ru", "shortest_distances_Å": {"its Ru to the face's Ru": 2.56, "its C to the face's Ru": 2.14}, "its_most_stretched_bond": "Ru–C, by 114%", "bader_charge_of_the_bound_molecule_e": -0.38, "binding_energy_eV": {"r²SCAN+rVV10": -3.15, "rev-vdW-DF2": -2.7, "optB88-vdW": -2.62, "spread": "0.53 eV (17%)"}, "vibrations": "calculated", "desorption": {"log10_prefactor_per_second_at_250_C": 18.1, "log10_rate_constant_per_second": {"r²SCAN+rVV10": [-20.3, -13.0, -8.0], "rev-vdW-DF2": [-15.0, -8.6, -4.3], "optB88-vdW": [-14.0, -7.9, -3.7], "spread": [6.3, 5.1, 4.3]}}}, "fastest_reaction_by_r²SCAN+rVV10_at_250_C": {"equation": "Ru(EtCp)₂ → C₁₄H₁₇Ru* + H*, by C–H scission", "doubts": ["Its top is the highest structure on the lowest way through all that DFT's search calculated, and may be no true saddle.", "Some of these results are doubtful; see the notes after them."], "sort": "scission of one of its C–H bonds", "lengths_at_its_top_Å": {"C–H, parting": 1.44}, "bader_charge_of_the_gas's_atoms_at_its_end_e": -0.59, "barrier_eV": {"r²SCAN+rVV10": 0.21, "rev-vdW-DF2": 0.18, "optB88-vdW": 0.22, "spread": "0.04 eV (19%)"}, "reaction_energy_eV": {"r²SCAN+rVV10": -3.94, "rev-vdW-DF2": -3.44, "optB88-vdW": -3.31, "spread": "0.63 eV (16%)"}, "vibrations": "calculated", "log10_prefactor_per_second_at_250_C": 13.0, "notes_on_the_results": {"doubts": ["An approximate top stands in for its transition state, so its rate is rough.", "On its path the molecule comes near its periodic image, so the values include that contact."]}}, "log10_rate_of_the_fastest_reaction_per_site_per_second": {"r²SCAN+rVV10": [4.2, 4.1, 4.1], "rev-vdW-DF2": [4.2, 4.1, 4.1], "optB88-vdW": [4.2, 4.1, 4.1], "spread": [0.0, 0.0, 0.0]}, "other_reactions": [{"equation": "Ru(EtCp)₂ → Ru(EtCp)* + EtCp*", "no_result": "DFT followed it, but its top, its product or its rate was unsound, so its values are left out. As calculated it wasn't clearly faster than those that are given, though it might be."}], "notes_on_the_results": {"doubts": ["The bound molecule comes within 2.3 Å of its periodic image, so its energy includes that contact.", "The bound molecule has a bond far longer than in the gas (Ru–C, by 114%), so it's only loosely called whole. Its binding, and the barriers that count from it, are those of a molecule that has already opened or partly come apart."]}}, "SiOCH": {"cell": "1.45 nm², 109 atoms before the gas, 1×1 k-points and 540 eV", "whole_molecule": {"held_by": "no bond or hydrogen bond, going by distances", "shortest_distances_Å": {"its C to the face's H": 2.1}, "bader_charge_of_the_bound_molecule_e": 0.03, "binding_energy_eV": {"r²SCAN+rVV10": -0.84, "rev-vdW-DF2": -0.77, "optB88-vdW": -1.1, "HSE06-D3(BJ)": -0.97, "ωB97M-V": -0.9, "spread": "0.33 eV (39%)"}, "vibrations": "calculated", "desorption": {"log10_prefactor_per_second_at_250_C": 17.3, "log10_rate_constant_per_second": {"r²SCAN+rVV10": [8.6, 10.3, 11.4], "rev-vdW-DF2": [9.3, 10.9, 11.9], "optB88-vdW": [5.5, 7.8, 9.3], "HSE06-D3(BJ)": [7.0, 9.0, 10.3], "ωB97M-V": [7.8, 9.6, 10.8], "spread": [3.8, 3.1, 2.6]}}}, "fastest_reaction_by_r²SCAN+rVV10_at_250_C": {"equation": "O–H* + Ru(EtCp)₂ → O–Ru(EtCp)* + EtCpH", "doubts": ["Some of these results are doubtful; see the notes after them."], "sort": "exchange of its EtCp with the face's O–H", "lengths_at_its_top_Å": {"O–H, parting": 1.24, "H–C, forming": 1.35, "Ru–O, forming": 2.17}, "barrier_eV": {"r²SCAN+rVV10": 2.02, "rev-vdW-DF2": 1.98, "optB88-vdW": 1.91, "HSE06-D3(BJ)": 2.21, "ωB97M-V": 2.35, "spread": "0.44 eV (22%)"}, "reaction_energy_with_the_by_product_in_the_gas_eV": {"r²SCAN+rVV10": 1.98, "rev-vdW-DF2": 1.89, "optB88-vdW": 1.57, "HSE06-D3(BJ)": 1.96, "ωB97M-V": 2.02, "spread": "0.45 eV (23%)"}, "desorption_barrier_of_the_by_product_eV": {"r²SCAN+rVV10": 1.73, "rev-vdW-DF2": 1.62, "optB88-vdW": 1.71, "HSE06-D3(BJ)": 1.57, "ωB97M-V": 1.57, "spread": "0.16 eV (9%)"}, "vibrations": "calculated", "log10_prefactor_per_second_at_250_C": 12.2, "notes_on_the_results": {"doubts": ["A stretch of its way has no located saddle, and a higher one may lie there."]}}, "log10_rate_of_the_fastest_reaction_per_site_per_second": {"r²SCAN+rVV10": [-18.6, -14.5, -11.5], "rev-vdW-DF2": [-17.8, -13.6, -10.9], "optB88-vdW": [-13.9, -10.6, -8.3], "HSE06-D3(BJ)": [-18.7, -14.3, -11.4], "ωB97M-V": [-19.5, -15.1, -12.5], "spread": [5.6, 4.5, 4.2]}}}, "inhibitor_on_the_clean_surfaces": {"Ru(0001)": {"cell": "1.01 nm², 64 atoms before the gas, 3×3 k-points and 510 eV", "whole_molecule": {"held_by": "1 bond between its N and the face's Ru", "shortest_distances_Å": {"its N to the face's Ru": 2.41}, "its_most_stretched_bond": "Si–N, by 5%", "bader_charge_of_the_bound_molecule_e": 0.03, "binding_energy_eV": {"r²SCAN+rVV10": -1.36, "rev-vdW-DF2": -0.98, "optB88-vdW": -1.03, "spread": "0.38 eV (28%)"}, "vibrations": "calculated", "desorption": {"log10_prefactor_per_second_at_250_C": 19.8, "log10_rate_constant_per_second": {"r²SCAN+rVV10": [3.9, 7.0, 9.0], "rev-vdW-DF2": [8.5, 10.7, 12.2], "optB88-vdW": [7.9, 10.2, 11.7], "spread": [4.6, 3.7, 3.2]}}}, "fastest_reaction_by_r²SCAN+rVV10_at_250_C": {"equation": "SiMe₂(tBu)(NMe₂) → C₈H₂₀NSi* + H*, by C–H scission", "doubts": ["Some of these results are doubtful; see the notes after them."], "sort": "scission of one of its C–H bonds", "lengths_at_its_top_Å": {"C–H, parting": 1.43}, "bader_charge_of_the_gas's_atoms_at_its_end_e": -0.6, "barrier_eV": {"r²SCAN+rVV10": 0.33, "rev-vdW-DF2": 0.36, "optB88-vdW": 0.47, "spread": "0.14 eV (42%)"}, "top_eV": {"r²SCAN+rVV10": -1.03, "rev-vdW-DF2": -0.62, "optB88-vdW": -0.57, "spread": "0.46 eV (45%)"}, "reaction_energy_eV": {"r²SCAN+rVV10": -2.22, "rev-vdW-DF2": -1.76, "optB88-vdW": -1.65, "spread": "0.57 eV (26%)"}, "vibrations": "calculated", "log10_prefactor_per_second_at_250_C": 12.6, "notes_on_the_results": {"doubts": ["Its reaction energy is that of a lower form of the product, to which no way was calculated."]}}, "log10_rate_of_the_fastest_reaction_per_site_per_second": {"r²SCAN+rVV10": [5.3, 5.3, 5.2], "rev-vdW-DF2": [5.3, 4.6, 3.6], "optB88-vdW": [5.2, 4.1, 3.2], "spread": [0.1, 1.2, 2.0]}, "other_reactions": [{"equation": "SiMe₂(tBu)(NMe₂) → SiMe₂(tBu)* + NMe₂*", "doubts": ["Some of these results are doubtful; see the notes after them."], "r²SCAN+rVV10": {"reaction_energy_eV": -2.34}, "notes_on_the_results": {"doubts": ["On its path the molecule comes near its periodic image, so the values include that contact.", "A path with a saddle 1.21 eV lower was passed over, for its poorer product or its other stages.", "Its reaction energy is that of a lower form of the product, to which no way was calculated."]}}]}, "SiOCH": {"cell": "1.45 nm², 109 atoms before the gas, 1×1 k-points and 540 eV", "whole_molecule": {"held_by": "1 hydrogen bond between its N and the face's H", "shortest_distances_Å": {"its N to the face's H": 1.64}, "bader_charge_of_the_bound_molecule_e": 0.08, "binding_energy_eV": {"r²SCAN+rVV10": -0.86, "rev-vdW-DF2": -0.81, "optB88-vdW": -1.06, "HSE06-D3(BJ)": -0.92, "ωB97M-V": -0.85, "spread": "0.25 eV (29%)"}, "vibrations": "calculated", "desorption": {"log10_prefactor_per_second_at_250_C": 19.1, "log10_rate_constant_per_second": {"r²SCAN+rVV10": [10.1, 11.8, 13.0], "rev-vdW-DF2": [10.6, 12.2, "at once"], "optB88-vdW": [7.7, 9.9, 11.3], "HSE06-D3(BJ)": [9.4, 11.2, 12.5], "ωB97M-V": [10.2, 11.9, 13.0], "spread": [2.9, 2.3, null]}}}, "fastest_reaction_by_r²SCAN+rVV10_at_250_C": {"equation": "O–H* + SiMe₂(tBu)(NMe₂) → O–SiMe₂(tBu)* + HNMe₂", "sort": "exchange of its NMe₂ with the face's O–H", "lengths_at_its_top_Å": {"O–H, parting": 1.77, "H–N, forming": 1.03, "Si–O, forming": 2.34}, "barrier_eV": {"r²SCAN+rVV10": 0.58, "rev-vdW-DF2": 0.59, "optB88-vdW": 0.54, "HSE06-D3(BJ)": 0.65, "ωB97M-V": 0.5, "spread": "0.15 eV (26%)"}, "top_eV": {"r²SCAN+rVV10": -0.27, "rev-vdW-DF2": -0.23, "optB88-vdW": -0.52, "HSE06-D3(BJ)": -0.26, "ωB97M-V": -0.35, "spread": "0.29 eV (107%)"}, "reaction_energy_with_the_by_product_in_the_gas_eV": {"r²SCAN+rVV10": -1.05, "rev-vdW-DF2": -0.96, "optB88-vdW": -1.14, "HSE06-D3(BJ)": -1.13, "ωB97M-V": -1.08, "spread": "0.18 eV (17%)"}, "desorption_barrier_of_the_by_product_eV": {"r²SCAN+rVV10": 0.4, "rev-vdW-DF2": 0.38, "optB88-vdW": 0.55, "HSE06-D3(BJ)": 0.45, "ωB97M-V": 0.44, "spread": "0.17 eV (43%)"}, "vibrations": "calculated", "log10_prefactor_per_second_at_250_C": 11.5}, "log10_rate_of_the_fastest_reaction_per_site_per_second": {"r²SCAN+rVV10": [-1.1, -1.4, -1.6], "rev-vdW-DF2": [-1.7, -1.9, -2.0], "optB88-vdW": [1.8, 0.9, 0.4], "HSE06-D3(BJ)": [-1.3, -1.5, -1.7], "ωB97M-V": [-0.2, -0.7, -1.0], "spread": [3.5, 2.8, 2.4]}}}, "inhibitor_layers": {"Ru(0001)": {"form": "a layer of SiC₈H₂₀N from SiMe₂(tBu)(NMe₂), held by C–Ru and N–Ru bonds (SiMe₂(tBu)(NMe₂) → SiC₈H₂₀N* + ½ H₂)", "molecules_in_the_cell": 3, "molecules_per_nm2": 1.9, "height_Å": 6.8, "bonds_to_the_face": {"C–Ru": {"for_each_molecule": 2.0, "mean_Å": 2.25}, "N–Ru": {"for_each_molecule": 1.0, "mean_Å": 2.37}}, "share_of_the_face_hidden_from_above": 0.89, "widest_opening_from_above_Å": 1.7, "widest_opening_with_one_missing_Å": 6.9, "energy_of_adding_the_first_eV": {"r²SCAN+rVV10": -1.62, "rev-vdW-DF2": -1.28, "optB88-vdW": -1.25, "spread": "0.37 eV (23%)"}, "loss_by_heat": {"equation": "C₈H₂₀NSi* → CH₂* + C₇H₁₈NSi*", "doubts": ["Only the scission of one of each molecule's Si–C bonds was searched. Its other bonds may part far sooner.", "Some of these results are doubtful; see the notes after them."], "top_eV": {"r²SCAN+rVV10": 0.5, "rev-vdW-DF2": 0.49, "optB88-vdW": 0.53, "spread": "0.04 eV (8%)"}, "reaction_energy_eV": {"r²SCAN+rVV10": 0.22, "rev-vdW-DF2": 0.26, "optB88-vdW": 0.34, "spread": "0.12 eV (55%)"}, "vibrations": "calculated and estimated", "log10_rate_of_crossing_its_top_per_molecule_per_second": {"r²SCAN+rVV10": [7.0, 8.2, 8.9], "rev-vdW-DF2": [7.2, 8.3, 9.0], "optB88-vdW": [6.6, 7.8, 8.7], "spread": [0.6, 0.5, 0.3]}, "notes_on_the_results": {"doubts": ["By r²SCAN+rVV10 at 250 °C its product mostly falls back, so its rate of crossing is an upper limit on its decomposing by this path.", "In C₈H₂₀NSi* → CH₂* + C₇H₁₈NSi* nothing was followed to the gas. Its products lie where the path ended, which may be far above their lowest places. So the molecule may decompose nearly as fast as it crosses that top."]}}}, "SiOCH": {"form": "a layer of SiC₆H₁₅ from SiMe₂(tBu)(NMe₂), held by Si–O bonds, in place of some of the face's H (SiMe₂(tBu)(NMe₂) + H* → SiC₆H₁₅* + C₂H₇N)", "doubts": ["Some of these results are doubtful; see the notes after them."], "molecules_in_the_cell": 1, "molecules_per_nm2": 0.7, "height_Å": 4.2, "bonds_to_the_face": {"Si–O": {"for_each_molecule": 1.0, "mean_Å": 1.65}}, "share_of_the_face_hidden_from_above": 0.3, "widest_opening_from_above_Å": 9.1, "face's_protons_left_in_the_cell": {"O–H": 1}, "energy_of_adding_the_first_eV": {"r²SCAN+rVV10": -1.1, "rev-vdW-DF2": -1.02, "optB88-vdW": -1.21, "HSE06-D3(BJ)": -1.2, "ωB97M-V": -1.14, "spread": "0.19 eV (17%)"}, "notes_on_the_results": {"doubts": ["The layer that we call full hides 30% of the face, not counting the face's own groups, and has an opening 9.1 Å wide. One more molecule can be added, and only our criterion on its energy stops the layer there."]}}}, "precursor_on_a_full_layer": {"Ru(0001)": {"note": "These take the layer as given, though r²SCAN+rVV10 doesn't show it to stay at 150 or 250 or 350 °C.", "cell": "1.57 nm², with 190 atoms in the slab and its layer, 2×2 k-points and a cutoff of 510 eV", "not_searched": ["The clean face's reaction Ru(EtCp)₂ → Ru(EtCp)* + EtCp* wasn't searched here."], "whole_molecule": {"held_by": "no bond or hydrogen bond, going by distances", "shortest_distances_Å": {"its H to an inhibitor's H": 2.04}, "height_of_its_Ru_above_the_undisturbed_layer's_highest_heavy_atom_Å": 1.0, "bader_charge_of_the_bound_molecule_e": 0.0, "binding_energy_eV": {"r²SCAN+rVV10": -0.86, "rev-vdW-DF2": -0.75, "optB88-vdW": -1.06, "spread": "0.31 eV (36%)"}, "vibrations": "estimated", "desorption": {"log10_prefactor_per_second_at_250_C": 18.2, "log10_rate_constant_per_second": {"r²SCAN+rVV10": [9.3, 11.1, 12.2], "rev-vdW-DF2": [10.6, 12.1, 13.1], "optB88-vdW": [7.0, 9.2, 10.6], "spread": [3.6, 2.9, 2.5]}}}, "fastest_reaction_by_r²SCAN+rVV10_at_250_C": {"equation": "Ru(EtCp)₂ → C₁₄H₁₇Ru* + H*, by C–H scission", "doubts": ["Some of these results are doubtful; see the notes after them."], "sort": "scission of one of its C–H bonds", "lengths_at_its_top_Å": {"C–H, parting": 1.5}, "barrier_eV": {"r²SCAN+rVV10": 1.96, "rev-vdW-DF2": 2.24, "optB88-vdW": 2.24, "spread": "0.28 eV (14%)"}, "reaction_energy_eV": {"r²SCAN+rVV10": 0.35, "rev-vdW-DF2": 0.8, "optB88-vdW": 0.48, "spread": "0.45 eV (129%)"}, "vibrations": "estimated", "log10_prefactor_per_second_at_250_C": 12.0, "notes_on_the_results": {"doubts": ["By r²SCAN+rVV10 at 250 °C its H could return within a second, so its rate holds only if that H is carried off.", "Its saddle wasn't followed down to the reactants and the products.", "The search moved inhibitors by up to 3.2 Å across the face, and the energies include that. No barrier to those moves was calculated, so the layer may block more than this shows."]}}, "log10_rate_of_the_fastest_reaction_per_site_per_second": {"r²SCAN+rVV10": [-14.2, -12.0, -10.4], "rev-vdW-DF2": [-18.8, -15.7, -13.5], "optB88-vdW": [-15.2, -12.8, -11.1], "spread": [4.6, 3.7, 3.1]}}, "SiOCH": {"cell": "1.45 nm², with 130 atoms in the slab and its layer, 1×1 k-points and a cutoff of 540 eV", "whole_molecule": {"held_by": "no bond or hydrogen bond, going by distances", "shortest_distances_Å": {"its H to the face's O": 2.46}, "height_of_its_Ru_above_the_undisturbed_layer's_highest_heavy_atom_Å": -1.1, "bader_charge_of_the_bound_molecule_e": 0.01, "binding_energy_eV": {"r²SCAN+rVV10": -0.81, "rev-vdW-DF2": -0.75, "optB88-vdW": -1.09, "HSE06-D3(BJ)": -0.92, "ωB97M-V": -0.93, "spread": "0.34 eV (42%)"}, "vibrations": "estimated", "desorption": {"log10_prefactor_per_second_at_250_C": 18.2, "log10_rate_constant_per_second": {"r²SCAN+rVV10": [9.9, 11.5, 12.6], "rev-vdW-DF2": [10.6, 12.1, 13.1], "optB88-vdW": [6.6, 8.8, 10.3], "HSE06-D3(BJ)": [8.6, 10.5, 11.7], "ωB97M-V": [8.5, 10.4, 11.6], "spread": [4.0, 3.3, 2.8]}}}, "fastest_reaction_by_r²SCAN+rVV10_at_250_C": {"equation": "O–H* + Ru(EtCp)₂ → O–Ru(EtCp)* + EtCpH", "sort": "exchange of its EtCp with the face's O–H", "lengths_at_its_top_Å": {"O–H, parting": 1.26, "H–C, forming": 1.35, "Ru–O, forming": 2.15}, "barrier_eV": {"r²SCAN+rVV10": 2.62, "rev-vdW-DF2": 2.6, "optB88-vdW": 2.44, "HSE06-D3(BJ)": 2.81, "ωB97M-V": 2.91, "spread": "0.47 eV (18%)"}, "reaction_energy_with_the_by_product_in_the_gas_eV": {"r²SCAN+rVV10": 2.48, "rev-vdW-DF2": 2.48, "optB88-vdW": 2.09, "HSE06-D3(BJ)": 2.46, "ωB97M-V": 2.47, "spread": "0.39 eV (16%)"}, "desorption_barrier_of_the_by_product_eV": {"r²SCAN+rVV10": 1.48, "rev-vdW-DF2": 1.44, "optB88-vdW": 1.56, "HSE06-D3(BJ)": 1.29, "ωB97M-V": 1.35, "spread": "0.27 eV (18%)"}, "vibrations": "estimated", "log10_prefactor_per_second_at_250_C": 12.5}, "log10_rate_of_the_fastest_reaction_per_site_per_second": {"r²SCAN+rVV10": [-24.8, -19.4, -16.2], "rev-vdW-DF2": [-24.8, -19.6, -16.5], "optB88-vdW": [-20.2, -15.6, -12.7], "HSE06-D3(BJ)": [-24.7, -19.8, -16.8], "ωB97M-V": [-25.1, -20.5, -17.5], "spread": [4.9, 4.9, 4.8]}}}, "precursor_on_a_layer_with_one_molecule_missing": {"Ru(0001)": {"note": "These take the layer as given, though r²SCAN+rVV10 doesn't show it to stay at 150 or 250 or 350 °C.", "cell": "1.57 nm², with 160 atoms in the slab and its layer, 2×2 k-points and a cutoff of 510 eV", "doubts": ["Some of these results are doubtful; see the notes after them."], "not_searched": ["No further reaction was searched, since in the learned potential the precursor reacts freely with the face itself."], "whole_molecule": {"held_by": "bonding of its Ru to the face's Ru and bonding of its C to the face's Ru", "shortest_distances_Å": {"its C to the face's Ru": 2.14, "its Ru to the face's Ru": 2.46}, "height_of_its_Ru_above_the_undisturbed_layer's_highest_heavy_atom_Å": -3.6, "bader_charge_of_the_bound_molecule_e": -0.57, "binding_energy_eV": {"r²SCAN+rVV10": -1.77, "rev-vdW-DF2": -1.4, "optB88-vdW": -1.52, "spread": "0.37 eV (21%)"}, "vibrations": "estimated", "desorption": {"log10_prefactor_per_second_at_250_C": 19.6, "log10_rate_constant_per_second": {"r²SCAN+rVV10": [-1.3, 2.7, 5.4], "rev-vdW-DF2": [3.1, 6.3, 8.4], "optB88-vdW": [1.7, 5.1, 7.4], "spread": [4.4, 3.6, 3.0]}}}, "fastest_reaction_by_r²SCAN+rVV10_at_250_C": {"equation": "Ru(EtCp)₂ → C₁₄H₁₇Ru* + H*, by C–H scission", "doubts": ["Some of these results are doubtful; see the notes after them."], "sort": "scission of one of its C–H bonds", "lengths_at_its_top_Å": {"C–H, parting": 1.56}, "barrier_eV": {"r²SCAN+rVV10": 0.35, "rev-vdW-DF2": 0.38, "optB88-vdW": 0.38, "spread": "0.03 eV (9%)"}, "top_eV": {"r²SCAN+rVV10": -1.42, "rev-vdW-DF2": -1.02, "optB88-vdW": -1.14, "spread": "0.40 eV (28%)"}, "reaction_energy_eV": {"r²SCAN+rVV10": -2.19, "rev-vdW-DF2": -1.75, "optB88-vdW": -1.9, "spread": "0.44 eV (20%)"}, "vibrations": "estimated", "log10_prefactor_per_second_at_250_C": 12.5, "notes_on_the_results": {"doubts": ["Its saddle wasn't followed down to the reactants and the products.", "The search moved inhibitors by up to 2.3 Å across the face, and the energies include that. No barrier to those moves was calculated, so the layer may block more than this shows."]}}, "log10_rate_of_the_fastest_reaction_per_site_per_second": {"r²SCAN+rVV10": [4.2, 4.1, 4.1], "rev-vdW-DF2": [4.2, 4.1, 4.1], "optB88-vdW": [4.2, 4.1, 4.1], "spread": [0.0, 0.0, 0.0]}, "notes_on_the_results": {"doubts": ["The search moved inhibitors by up to 2.4 Å across the face, and the energies include that. No barrier to those moves was calculated, so the layer may block more than this shows."]}}, "SiOCH": "The cell holds one molecule, so this is the clean surface."}, "comparison": {"about": "These are calculated steps on ideal slabs, and no forecast of whether or where a film grows, even where the methods agree. A rule that we built on such steps called 22 of 50 published cases of selective deposition rightly (44%), where always saying “no selectivity” gets 25. What follows comes from the same states as the rates above. The precursor's uptake is how often an empty site gains it for at least a second. Where the bound molecule stays that long, every collision is assumed to count, less any that a calculated saddle before that state turns back. Otherwise it's the collisions times the chance of its likeliest reaction that leaves its central atom there. It has a range where a product can fall back or carry that atom off, or where the whole molecule, if it ignored its neighbours, would fill most sites but leaves within a second, as the further step that uses that state up takes a second or no time. Where r²SCAN+rVV10 has a by-product leave within that second, its calculated exit is the further step, and gives no range. By our own criterion the inhibitor stays where a lone molecule takes the layer's form within 100 s at 100 Pa, and then can't return to the gas within a second. A form that loses an H to a metal, or an acidic one to a bare metallic nitride's N or a metal's adsorbed O (whose hop to the metal is assumed), stays instead unless it's over 0.2 eV uphill in free energy, with that H adsorbed or gone as H₂ at 0.1 Pa, and always where we lack the H's energy. The layer is then taken to be complete, unless heat removes one of its molecules, or takes one over the top of a scission on a metal (other than a β hydrogen's), within a second, which may only thin it, and the precursor then has no rate. Nor has it where a form that wouldn't last crosses such a top, or loses one of two fragments other than H, sooner than it returns to the gas. Otherwise, where no form stays the surface is taken to be clean, though a few molecules may still break there, and where only another form does, whose layer wasn't calculated, the precursor has no rate. A layer is full by our own cut-off on what a further molecule gains, and a missing molecule's site is as it was before the inhibitor came. Further bonds, cross-links and reactions of a molecule's leftover ligands are left out, and only a few sorts of loss were searched. A form that has given off a by-product is assumed not to return, though on a hydroxylated oxide it might, by taking a neighbouring OH's proton.", "the_inhibitor's_fate": {"Ru(0001)": {"note": "These leave out a possible way of decomposing, which wasn't searched.", "r²SCAN+rVV10": ["thins or decomposes", "thins or decomposes", "thins or decomposes"], "rev-vdW-DF2": ["thins or decomposes", "thins or decomposes", "thins or decomposes"], "optB88-vdW": ["thins or decomposes", "thins or decomposes", "thins or decomposes"]}, "SiOCH": {"note": "These leave out its decomposition, which has no calculated rate.", "r²SCAN+rVV10": ["stays", "stays", "stays"], "rev-vdW-DF2": ["stays", "stays", "stays"], "optB88-vdW": ["stays", "stays", "stays"], "HSE06-D3(BJ)": ["stays", "stays", "stays"], "ωB97M-V": ["stays", "stays", "stays"]}}, "log10_of_the_precursor's_uptake_on_Ru(0001)_over_that_on_SiOCH": {"without the inhibitor": {"r²SCAN+rVV10": ["18.8 to 22.8", 18.6, 15.6], "rev-vdW-DF2": ["19.1 to 22.0", 17.8, 15.0], "optB88-vdW": ["14.4 to 18.1", 14.7, 12.4], "spread": [4.7, 3.9, 3.2]}}, "at_250_C": {"the inhibitor": "By r²SCAN+rVV10, on Ru(0001) the inhibitor thins or decomposes, and on SiOCH it stays. On Ru(0001) heat breaks up a better-held molecule of the layer in very roughly 10^-8 s (C₈H₂₀NSi* → CH₂* + C₇H₁₈NSi*, +0.2 eV), though its fragments may rejoin. What that leaves can differ from the calculated gap. On SiOCH one more molecule would still lower the free energy, by about 0.4 eV, so a real layer may be denser, and may block better. On SiOCH the layer that we call full hides only 30% of the face, not counting any groups of the face's own. On SiOCH no rate is given for the layer's loss by heat or H₂.", "without the inhibitor": "By r²SCAN+rVV10, on Ru(0001) the precursor binds by 3.2 eV and stays, and is assumed to be taken up at every collision, which is an upper limit, as any barrier on its way in is left out. On Ru(0001) its bound state already has a bond far longer than in the gas, and so is partly reacted. On SiOCH the precursor is taken up by reacting (O–H* + Ru(EtCp)₂ → O–Ru(EtCp)* + EtCpH), at under 10^-10 s⁻¹. On SiOCH part of that reaction's way has no calculated top, so the rate may be too high. Its calculated uptake is at least tenfold faster on Ru(0001) by all 3 methods."}}}